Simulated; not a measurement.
{"formula": "Mn2Fe2Ni2GaAl", "space_group": "P-4m2", "property": "orbital make-up of the electronic states", "method": {"name": "r²SCAN, with Löwdin's projections of the states", "program": "our DFT code", "known_error": "In our tests on 61 crystals, our DFT code and VASP agreed within 0.05 eV on a centre and 1 point on a share nine times in ten, but another choice of orbitals often changes a share by 10 to 60% of itself, and typically moves a centre by 0.1 eV, or by 0.3 for an early metal's d and 0.7 for a metal's p."}, "notes": ["Our DFT code projects the states on free atoms' orbitals, made orthogonal by Löwdin's method, and our own script averages over energy, so counts and shares are approximate.", "A shell's centre is the mean energy of the middle 80% of its filled states, over all its element's atoms, and its marks are the means around their 10% and 90% points. Its count includes its share of the bonds, so a formally empty shell has one too.", "Energies are from the Fermi level, and states are counted down to −12 eV, or −17 for Ga 4s, Ga 4p and Al 3p. A shell may have gaps between its marks, so its centre is a mean and needn't be a level. Weight in a distant band can pull a mark far out, and the centre too.", "Densities of states are of both spins, and are converged to about 5%, except beside narrow peaks and in dips. Those at the Fermi level are averaged over about 0.1 eV, so beside a steep edge they take in its tail.", "The rest of the states lies in shells that aren't named, such as most elements' outer s, or in no orbital, as between the atoms. Most metals' empty p shells aren't projected on, so their neighbours' counts and shares take in part of that weight.", "The remaining notes are on the crystal's structure and ground state.", "r²SCAN puts the magnetic metals Cr, Fe and Co too low in energy beside many of their compounds, so one that has been made can seem unstable, most of all where that element is among its competing phases.", "A non-collinear magnetic order, of which none was calculated, may be lower.", "r²SCAN can give a metal moments that are too large, or that the real one lacks, and can choose the wrong order."], "caution": "The crystal's structure or ground state is in some doubt; see the notes after the results.", "values": {"filled_shells": {"Mn 3d": {"electrons_per_atom": 5.7, "centre_eV": -2.68, "lower_mark_eV": -4.5, "upper_mark_eV": -0.9}, "Fe 3d": {"electrons_per_atom": 6.9, "centre_eV": -2.12, "lower_mark_eV": -4.2, "upper_mark_eV": -0.5}, "Ni 3d": {"electrons_per_atom": 8.9, "centre_eV": -2.28, "lower_mark_eV": -3.9, "upper_mark_eV": -1.0}, "Ga 4s": {"electrons_per_atom": 1.3, "centre_eV": -7.58, "lower_mark_eV": -9.5, "upper_mark_eV": -3.1}, "Ga 4p": {"electrons_per_atom": 2.8, "centre_eV": -3.75, "lower_mark_eV": -6.4, "upper_mark_eV": -1.0}, "Al 3p": {"electrons_per_atom": 2.7, "centre_eV": -3.64, "lower_mark_eV": -6.3, "upper_mark_eV": -1.0}}, "states_at_the_fermi_level_per_eV_per_atom": 0.58, "mean_states_per_eV_per_atom_in_ranges_from_the_fermi_level": {"−1.5 to 0 eV": 1.1, "−0.3 to 0 eV": 0.66, "0 to 0.3 eV": 0.59, "0 to 1.5 eV": 0.53}, "shares_at_the_fermi_level_percent": {"Fe 3d": 43, "Mn 3d": 22, "Ni 3d": 16, "Ga 4p": 5, "Al 3p": 5, "Ga 4s": 1, "the rest": 8}, "states_at_the_fermi_level_per_eV_per_atom_of_its_element": {"Mn 3d": 0.51, "Fe 3d": 0.98, "Ni 3d": 0.37, "Ga 4s": 0.026, "Ga 4p": 0.23, "Al 3p": 0.22}}, "structure": {"cell": {"a": 4.068, "c": 5.806}, "sites": [["Mn", "1a", 0, 0, 0], ["Mn", "1c", 0.5, 0.5, 0.5], ["Fe", "2g", 0, 0.5, 0.2496], ["Ni", "2g", 0, 0.5, 0.7484], ["Ga", "1b", 0.5, 0.5, 0], ["Al", "1d", 0, 0, 0.5]], "relaxed_in": "r²SCAN", "starting_structure": "a calculated one from the Open Quantum Materials Database"}, "ground_state": {"method": "r²SCAN", "program": "our DFT code", "energy_above_hull_meV_per_atom": 112, "magnetic_order": "ferrimagnetic"}, "notes_on_the_results": {"notes": ["Within 1.5 eV of the Fermi level the density of states, per eV and atom and averaged over about 0.1 eV, is highest (1.85) at the lower end of that range. Within 1.5 eV of the Fermi level it is lowest (0.39) at +1.10 eV.", "The remaining notes are on the crystal's structure and ground state.", "In its magnetic order, a distortion shifts atoms by up to 0.05 Å, which is averaged out in the structure that is given."]}, "run_times": {"this_property": ["Our DFT code, r²SCAN single point with density of states (8 atoms, 486 k-points, 3,072-point k-mesh for the density of states, spin-polarised): 1.9 min on 16 vCPUs (AMD EPYC)."]}}